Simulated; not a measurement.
{"formula": "Ti2TaZn2", "space_group": "I4/mmm", "property": "orbital make-up of the electronic states", "method": {"name": "r²SCAN, with Löwdin's projections of the states", "program": "our DFT code", "known_error": "In our tests on 61 crystals, our DFT code and VASP agreed within 0.05 eV on a centre and 1 point on a share nine times in ten, but another choice of orbitals often changes a share by 10 to 60% of itself, and typically moves a centre by 0.1 eV, or by 0.3 for an early metal's d and 0.7 for a metal's p."}, "notes": ["Our DFT code projects the states on free atoms' orbitals, made orthogonal by Löwdin's method, and our own script averages over energy, so counts and shares are approximate.", "A shell's centre is the mean energy of the middle 80% of its filled states, over all its element's atoms, and its marks are the means around their 10% and 90% points. Its count includes its share of the bonds, so a formally empty shell has one too.", "In our tests against measurement (in arXiv:1505.05245 and arXiv:2007.11150), r²SCAN put the d states of Zn and Cd 1.6 to 3.2 eV too high.", "Energies are from the Fermi level, and states are counted down to −17 eV. A shell may have gaps between its marks, so its centre is a mean and needn't be a level. Weight in a distant band can pull a mark far out, and the centre too.", "Densities of states are of both spins, and are converged to about 5%, except beside narrow peaks and in dips. Those at the Fermi level are averaged over about 0.1 eV, so beside a steep edge they take in its tail.", "The rest of the states lies in shells that aren't named, such as most elements' outer s, or in no orbital, as between the atoms. Most metals' empty p shells aren't projected on, so their neighbours' counts and shares take in part of that weight.", "These states are calculated without spin–orbit coupling, which would split Ta 5d.", "The remaining notes are on the crystal's structure and ground state.", "r²SCAN can give a metal moments that are too large, or that the real one lacks, and can choose the wrong order."], "caution": "The crystal's structure or ground state is in some doubt; see the notes after the results.", "structure": {"cell": {"a": 2.813, "c": 20.311}, "sites": [["Ti", "4e", 0, 0, 0.3886], ["Ta", "2a", 0, 0, 0], ["Zn", "4e", 0, 0, 0.2079]], "relaxed_in": "r²SCAN", "starting_structure": "a calculated one from the Alexandria database"}, "values": {"filled_shells": {"Ti 3d": {"electrons_per_atom": 3.0, "centre_eV": -1.41, "lower_mark_eV": -3.4, "upper_mark_eV": -0.2}, "Ta 5d": {"electrons_per_atom": 4.1, "centre_eV": -1.75, "lower_mark_eV": -3.3, "upper_mark_eV": -0.4}, "Zn 3d": {"electrons_per_atom": 10.0, "centre_eV": -7.62, "lower_mark_eV": -8.2, "upper_mark_eV": -7.1}}, "states_at_the_fermi_level_per_eV_per_atom": 0.68, "mean_states_per_eV_per_atom_in_ranges_from_the_fermi_level": {"−1.5 to 0 eV": 0.86, "−0.3 to 0 eV": 0.91, "0 to 0.3 eV": 0.59, "0 to 1.5 eV": 0.7}, "shares_at_the_fermi_level_percent": {"Ti 3d": 57, "Ta 5d": 26, "the rest": 17}, "states_at_the_fermi_level_per_eV_per_atom_of_its_element": {"Ti 3d": 0.96, "Ta 5d": 0.87, "Zn 3d": 0.008}}, "ground_state": {"method": "r²SCAN", "program": "our DFT code", "energy_above_hull_meV_per_atom": 108, "magnetic_order": "antiferromagnetic", "kind_of_order_is_decided_in_this_method": false}, "notes_on_the_results": {"notes": ["Within 1.5 eV of the Fermi level the density of states, per eV and atom and averaged over about 0.1 eV, is highest (1.01) at −0.30 eV. Within 1.5 eV of the Fermi level it is lowest (0.57) at +0.10 eV.", "The remaining notes are on the crystal's structure and ground state.", "The crystal's relaxation began in space group C2/c with 10 atoms in the primitive cell, and ended within 0.03 Å of the higher symmetry of space group I4/mmm.", "The magnetic order is undecided, since the lowest states are too close to rank with confidence."]}, "run_times": {"this_property": ["Our DFT code, r²SCAN single point with density of states (20 atoms, 273 k-points, 1,104-point k-mesh for the density of states, spin-polarised): 3.5 min on 16 vCPUs (AMD EPYC)."]}}